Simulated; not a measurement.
{"formula": "La2YRh4Sb3", "space_group": "P-4m2", "property": "electric field gradients and quadrupole couplings", "method": {"name": "r²SCAN", "program": "dft", "known_error": "In our tests on 74 crystals, none a known magnet or with a U, 83 quadrupole couplings lay typically 10% from the measured ones, but small ones can be far off, and in four salts with nearly degenerate d orbitals Fe's Mössbauer splittings were mostly 1.6 to 3 times too large."}, "notes": ["The gradients are for atoms at rest. Vzz is the tensor's principal value of largest size. A coupling is the size of eQVzz/h, for the isotope's tabulated quadrupole moment Q (Stone, IAEA, INDC(NDS)-0833, 2021). A site's number counts its element's sites in the structure's order.", "Spin–orbit coupling is left out, which can move the gradients at and beside Sb. In our tests it moved some heavy elements' by next to nothing, and Bi's in Bi₂Se₃ by over half.", "The gradients are those of the magnetic state, whose order, uneven filling of the orbitals or slight distortion can give a site a gradient or an asymmetry that the structure's symmetry forbids. Where it makes a site's atoms differ, the largest is given. An NQR line leaves out the hyperfine field of that order, which would split it.", "The remaining notes are on the crystal's structure and ground state.", "The magnetic orders were compared without spin–orbit coupling, which is strong on Rh, and can change which is lowest."], "caution": "Some of these results are doubtful; see the notes after them.", "structure": {"cell": {"a": 4.472, "c": 11.174}, "sites": [["La", "2g", 0, 0.5, 0.2713], ["Y", "1a", 0, 0, 0], ["Rh", "1c", 0.5, 0.5, 0.5], ["Rh", "1d", 0, 0, 0.5], ["Rh", "2g", 0, 0.5, 0.8567], ["Sb", "1b", 0.5, 0.5, 0], ["Sb", "2g", 0, 0.5, 0.6267]], "relaxed_in": "r²SCAN", "starting_structure": "a calculated one from the Alexandria database"}, "values": {"sites": {"La": {"Vzz_1e21_V_per_m2": 6.42, "asymmetry": 0.01, "isotope": "139La", "quadrupole_coupling_size_MHz": 32.0, "highest_NQR_line_MHz": 6.85}, "Y": {"Vzz_1e21_V_per_m2": 9.89, "asymmetry": 0.0}, "Rh1": {"Vzz_1e21_V_per_m2": -3.82, "asymmetry": 0.0}, "Rh2": {"Vzz_1e21_V_per_m2": -3.0, "asymmetry": 0.0}, "Rh3": {"Vzz_1e21_V_per_m2": 16.4, "asymmetry": 0.35}, "Sb1": {"Vzz_1e21_V_per_m2": 11.2, "asymmetry": 0.0, "Vzz_axis": "along c", "isotope": "121Sb", "quadrupole_coupling_size_MHz": 148, "highest_NQR_line_MHz": 44.3}, "Sb2": {"Vzz_1e21_V_per_m2": -4.1, "asymmetry": 0.03, "Vzz_axis": "along c (towards a neighbouring Rh)", "isotope": "121Sb", "quadrupole_coupling_size_MHz": 53.8, "highest_NQR_line_MHz": 16.1}}}, "ground_state": {"method": "r²SCAN", "program": "dft", "energy_above_hull_meV_per_atom": 29, "magnetic_order": "ferromagnetic", "kind_of_order_is_decided_in_this_method": false}, "notes_on_the_results": {"notes": ["By Löwdin's projections, Sb1's p orbital along the axis of Vzz holds 1.18 electrons, and the two across it 1.25 each on average; Sb2's p orbital along the axis of Vzz holds 1.16 electrons, and the two across it 1.15 each on average. These counts move charge from anions to cations, so they compare only between sites with like neighbours, and to about 0.03 electron. In our tests an imbalance of under 0.2 electron followed the gradient poorly.", "At La, Y, Rh1, Rh2 and Rh3, a coarser mesh of k-points may change the gradient by up to a quarter, or by 0.04 × 10²¹ V/m² where it is small.", "The remaining notes are on the crystal's structure and ground state.", "The magnetic order is undecided, since the lowest states are too close to rank with confidence. DFT often gives a metal weak moments that the real one lacks, so this one's may not be real."]}, "run_times": {"this_property": ["r²SCAN single point with electric field gradients, 2 runs (10 atoms, spin-polarised): 2.0 min (784 k-points) and 4.3 min (1,690 k-points) on 16 vCPUs (Intel Xeon).", "r²SCAN single point (10 atoms, 512 k-points, spin-polarised): 33 s on 16 vCPUs (AMD EPYC).", "Together these used 1.8 vCPU-hours."]}}